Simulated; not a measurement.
{"material": "amorphous SiO₂/largely crystalline HfO₂ with an oxide layer of 50% Be and 50% Mg", "family": "dipole layers between amorphous silica and largely crystalline hafnia", "design": {"dopant": "Mg", "codopant": "Be", "share": 50}, "added_cations_1e14_per_cm2": {"Be": 3.63, "Mg": 3.63}, "method": "Learned potentials made this structure. NEP89 quenched the two films, and PET-MAD relaxed them, and then, with every mass set to 25 u, melted the middle of the stack at 5000 K, held it at 3200 K for 4.5 ps, cooled it to 1400 K in 9 ps and then to 100 K, and relaxed it. r²SCAN at 500 eV (PAW, Γ point, dipole correction) then relaxed it for up to 12 steps, towards 0.12 eV/Å. Atoms tagged 0 stayed where the potentials put them, and those tagged 2 moved as one body. The undoped stacks' and crystalline oxides' values were calculated beforehand in the DFT code, with the same PAW files. A threshold shift is the vacuum step of a blank, which is the same stack with a layer of HfO₂, less this stack's.", "check_against_measurements": "This method missed its check: for six elements, differences between mean shifts were 0.32 V off, where 0.25 was allowed and predicting no change gives 0.44. That supports a large change's direction, and not its size. The other quantities are unchecked. No measured shift was compared for Be.", "limits": "There is no silicon channel, gate metal or fixed charge, and the layer was put at the interface by hand. The potentials have no explicit long-range electrostatics. PET-MAD's energies favour large dipoles more than r²SCAN's do, so it probably exaggerates differences between layers. The slab's free faces can set its gap. The melt's height is fixed by an assumed volume for each oxide, which the added thickness mostly repeats.", "note": "This is one small glass. Its step scatters from glass to glass by 0.6 to 1.2 V, depending on the layer, so only the mean of many is a prediction. A state's shares are as the DFT code divides it among the atoms, and another division would give other shares.", "zero_of_the_shifts": "The blank only adds HfO₂ to HfO₂, which should shift nothing, yet its vacuum step lies 0.26 ± 0.05 V from that of the stack with no layer, for an unknown cause. So the zero of these shifts is unsure by about that much, and those from the blank were mostly more negative than the measured ones. This layer's mean shift is negative from the blank and positive from the stack with no layer, so the calculation doesn't show which way it moves a threshold.", "threshold_shift_of_all_cells_V": {"mean": -0.134, "standard_error": 0.073, "cells": 125, "mean_from_the_stack_with_no_layer": 0.137}, "r2SCAN": {"vacuum_step_hafnia_less_silica_eV": -1.247, "slab_gap_eV": 4.078, "highest_filled_state_shares": {"O": 0.93, "Si": 0.0, "Hf": 0.01, "Mg": 0.02, "Be": 0.03}, "lowest_empty_state_shares": {"O": 0.39, "Si": 0.0, "Hf": 0.61, "Mg": 0.0, "Be": 0.0}, "threshold_shift_V": 0.296, "largest_force_left_eV_per_angstrom": 1.514, "dopants": {"Be": {"effective_coordination_number": 2.81, "oxygen_bond_angstrom": 1.551, "share_of_its_oxygens_on_Si": 0.45, "share_of_its_oxygens_on_Hf": 0.36}, "Mg": {"effective_coordination_number": 4.07, "oxygen_bond_angstrom": 2.03, "share_of_its_oxygens_on_Si": 0.38, "share_of_its_oxygens_on_Hf": 0.69}}, "Si_O_Si_bridges": 44, "oxygens_on_one_Si": 8, "O_O_bonds": 0}, "structure_from_the_learned_potentials": {"cell_angstrom": [10.5, 10.5, 28.0], "elements": "O O O O Si O O Si O O O Si O O Si O O Si O O O O O O O O O O Si O Si O Si O O Si O Si O O O O Si O Si O O Si O O Si Si Si O O Si O O O O O Si Si O Si Si O Si Si Si O O O O O O O O O O Hf Hf Hf Hf Hf O Hf O O Hf Hf O O O O O O O O Hf O O O Hf Hf O Hf O O Hf Hf O Hf O O Hf O O O O O O Hf O O Hf Hf Hf O O Hf Hf Hf O Hf O O O O O O O O O Mg Be Mg O Be Be Mg O O O O Mg O O O Be", "tags": "0100001010110000100011001011011001110111011010101010100011111110001101102121212122212111221212222211221212211112222121111221121121112222111112211111111111111111", "positions_angstrom": [[1.927, 1.31, 7.819], [6.887, 5.874, 12.671], [3.949, 4.829, 6.047], [0.362, 1.265, 5.698], [1.901, 1.433, 6.186], [4.692, 8.739, 5.563], [6.553, 4.762, 14.915], [2.369, 4.428, 6.177], [0.635, 1.413, 12.674], [0.579, 6.617, 7.621], [0.266, 6.557, 11.971], [5.694, 5.653, 13.809], [9.398, 4.539, 7.398], [5.057, 4.369, 8.248], [8.849, 8.543, 6.243], [2.846, 0.21, 5.671], [0.413, 9.243, 12.288], [0.757, 1.27, 8.935], [10.086, 7.746, 5.522], [2.122, 8.178, 6.042], [8.797, 0.194, 12.255], [8.795, 4.852, 11.657], [7.41, 8.107, 5.61], [7.438, 3.297, 8.624], [5.195, 2.582, 10.183], [5.612, 6.641, 6.857], [4.756, 8.472, 10.172], [2.296, 8.518, 10.796], [5.364, 5.053, 6.817], [0.542, 3.953, 12.104], [3.669, 3.317, 13.719], [6.166, 9.104, 7.681], [8.04, 3.655, 7.147], [2.793, 2.873, 12.358], [0.101, 5.086, 9.722], [8.694, 8.152, 9.456], [9.86, 1.13, 8.13], [10.188, 0.095, 13.039], [4.571, 2.074, 14.091], [1.081, 2.362, 10.131], [2.357, 2.89, 5.624], [7.924, 9.392, 10.153], [7.474, 5.699, 11.174], [6.804, 4.389, 6.336], [1.329, 2.594, 11.749], [1.598, 4.3, 7.633], [3.812, 0.295, 11.122], [5.981, 8.136, 6.374], [6.414, 0.643, 11.475], [1.528, 5.65, 5.423], [5.176, 1.001, 10.512], [9.491, 1.085, 6.543], [6.022, 3.701, 9.366], [8.904, 10.156, 6.092], [3.611, 9.394, 7.869], [0.962, 7.053, 6.104], [4.481, 4.707, 13.306], [10.238, 8.128, 9.945], [7.969, 6.824, 10.104], [0.827, 10.443, 9.846], [6.362, 4.838, 10.435], [7.476, 9.925, 11.67], [3.726, 9.151, 11.301], [8.875, 8.168, 7.817], [4.966, 9.235, 8.76], [0.256, 5.11, 8.136], [3.952, 8.848, 12.845], [10.374, 5.185, 11.321], [3.306, 9.262, 6.27], [0.8, 9.082, 10.641], [5.338, 0.288, 9.096], [8.444, 2.309, 6.323], [2.664, 6.582, 22.515], [2.689, 0.198, 18.859], [2.66, 1.333, 22.518], [4.408, 0.321, 16.848], [6.161, 9.022, 22.574], [9.332, 6.462, 14.732], [4.409, 1.373, 20.564], [5.971, 9.594, 14.978], [9.662, 5.211, 21.044], [4.412, 2.626, 22.148], [0.913, 7.875, 22.146], [9.636, 4.099, 17.113], [7.91, 7.875, 22.145], [4.404, 8.311, 16.959], [0.916, 6.792, 18.429], [9.681, 0.174, 18.894], [7.911, 1.375, 20.563], [0.912, 2.625, 22.146], [0.941, 1.591, 18.436], [2.662, 9.023, 22.577], [2.623, 5.447, 18.854], [0.913, 4.096, 20.758], [0.908, 1.374, 20.562], [2.662, 3.774, 22.575], [9.66, 6.579, 22.516], [7.909, 6.625, 20.561], [7.545, 3.13, 17.442], [2.642, 9.413, 17.029], [6.16, 6.582, 22.516], [9.662, 3.771, 22.569], [9.668, 8.045, 18.623], [2.664, 10.461, 21.049], [9.714, 9.471, 17.139], [6.161, 1.333, 22.518], [6.162, 5.212, 21.045], [0.894, 0.2, 16.983], [9.678, 5.465, 18.891], [7.938, 6.92, 18.491], [4.3, 1.508, 18.441], [7.911, 9.348, 20.758], [6.162, 10.462, 21.048], [9.662, 9.019, 22.569], [6.162, 3.773, 22.572], [8.017, 1.475, 18.464], [4.41, 6.623, 20.559], [0.894, 2.872, 16.789], [8.063, 8.151, 16.594], [2.631, 2.738, 18.574], [4.72, 3.089, 17.263], [4.411, 4.096, 20.758], [4.411, 7.874, 22.146], [0.834, 8.132, 16.701], [2.723, 3.722, 15.021], [7.912, 2.626, 22.146], [6.143, 9.468, 16.917], [6.133, 4.49, 16.912], [4.412, 9.346, 20.759], [2.576, 7.969, 18.594], [2.714, 4.136, 17.031], [4.373, 6.895, 18.394], [9.663, 10.461, 21.046], [0.916, 9.348, 20.759], [2.662, 5.211, 21.046], [7.911, 4.098, 20.757], [6.15, 0.522, 18.838], [6.266, 8.053, 18.54], [9.706, 2.691, 18.61], [0.908, 5.443, 16.827], [10.134, 0.136, 14.628], [9.662, 1.329, 22.518], [0.911, 6.622, 20.561], [9.42, 3.526, 15.199], [0.241, 2.029, 15.071], [2.896, 8.555, 13.992], [0.686, 6.71, 15.266], [4.304, 5.559, 16.857], [0.848, 7.641, 12.788], [5.984, 8.503, 13.819], [4.435, 0.305, 14.694], [2.864, 9.646, 15.062], [8.043, 5.665, 16.866], [6.907, 8.775, 12.592], [5.452, 7.123, 14.337], [8.502, 4.836, 14.01], [6.178, 5.472, 18.802], [7.989, 0.161, 16.963], [1.778, 7.518, 13.93], [8.388, 6.844, 15.808]]}, "structure_after_r2SCAN": {"cell_angstrom": [10.5, 10.5, 28.0], "elements": "O O O O Si O O Si O O O Si O O Si O O Si O O O O O O O O O O Si O Si O Si O O Si O Si O O O O Si O Si O O Si O O Si Si Si O O Si O O O O O Si Si O Si Si O Si Si Si O O O O O O O O O O Hf Hf Hf Hf Hf O Hf O O Hf Hf O O O O O O O O Hf O O O Hf Hf O Hf O O Hf Hf O Hf O O Hf O O O O O O Hf O O Hf Hf Hf O O Hf Hf Hf O Hf O O O O O O O O O Mg Be Mg O Be Be Mg O O O O Mg O O O Be", "tags": "0100001010110000100011001011011001110111011010101010100011111110001101102121212122212111221212222211221212211112222121111221121121112222111112211111111111111111", "positions_angstrom": [[1.927, 1.31, 7.819], [6.377, 6.466, 12.199], [3.949, 4.829, 6.047], [0.362, 1.265, 5.698], [1.901, 1.433, 6.186], [4.692, 8.739, 5.563], [6.654, 5.04, 14.494], [2.369, 4.428, 6.177], [0.715, 1.62, 12.8], [0.579, 6.617, 7.621], [0.877, 6.395, 11.862], [5.677, 6.054, 13.625], [9.398, 4.539, 7.398], [5.057, 4.369, 8.248], [8.849, 8.543, 6.243], [2.846, 0.21, 5.671], [0.298, 9.526, 12.282], [0.757, 1.27, 8.935], [10.086, 7.746, 5.522], [2.122, 8.178, 6.042], [8.842, 0.676, 12.11], [8.756, 5.579, 11.747], [7.41, 8.107, 5.61], [7.438, 3.297, 8.624], [5.118, 2.631, 10.117], [5.612, 6.641, 6.857], [4.654, 8.449, 10.133], [2.229, 8.518, 11.123], [5.364, 5.053, 6.817], [0.047, 3.893, 12.02], [3.575, 3.718, 13.466], [6.166, 9.104, 7.681], [8.04, 3.655, 7.147], [2.598, 3.382, 12.126], [-0.031, 5.096, 9.698], [8.671, 8.329, 9.426], [9.86, 1.13, 8.13], [10.143, 0.338, 12.989], [4.566, 2.495, 13.582], [0.965, 2.356, 10.131], [2.357, 2.89, 5.624], [8.048, 9.683, 10.065], [7.336, 6.033, 11.016], [6.804, 4.389, 6.336], [1.174, 2.768, 11.713], [1.598, 4.3, 7.633], [3.77, 0.345, 11.078], [5.981, 8.136, 6.374], [6.388, 0.799, 11.452], [1.528, 5.65, 5.423], [5.149, 1.075, 10.488], [9.491, 1.085, 6.543], [6.037, 3.713, 9.35], [8.904, 10.156, 6.092], [3.611, 9.394, 7.869], [0.962, 7.053, 6.104], [4.301, 5.207, 13.294], [10.164, 8.137, 10.099], [7.71, 7.083, 9.855], [0.961, 10.366, 9.741], [6.53, 4.788, 10.4], [7.609, 10.224, 11.588], [3.78, 9.219, 11.294], [8.875, 8.168, 7.817], [4.966, 9.235, 8.76], [0.256, 5.11, 8.136], [4.244, 8.906, 12.75], [10.345, 5.317, 11.283], [3.306, 9.262, 6.27], [0.694, 9.182, 10.777], [5.348, 0.271, 9.125], [8.444, 2.309, 6.323], [2.708, 7.102, 22.127], [2.71, 0.704, 18.46], [2.704, 1.853, 22.13], [4.444, 0.836, 16.457], [6.206, 9.542, 22.186], [9.333, 6.839, 14.41], [4.453, 1.892, 20.176], [5.995, 10.059, 14.635], [9.707, 5.731, 20.656], [4.456, 3.145, 21.76], [0.957, 8.394, 21.757], [9.669, 4.614, 16.837], [7.955, 8.395, 21.757], [4.415, 8.816, 16.585], [0.934, 7.356, 18.034], [9.766, 0.694, 18.462], [7.955, 1.895, 20.175], [0.956, 3.144, 21.758], [0.984, 2.123, 18.102], [2.707, 9.543, 22.189], [2.674, 5.964, 18.482], [0.958, 4.616, 20.369], [0.952, 1.894, 20.174], [2.707, 4.294, 22.187], [9.705, 7.099, 22.128], [7.953, 7.144, 20.173], [7.573, 3.654, 17.121], [2.679, 9.938, 16.666], [6.204, 7.101, 22.128], [9.706, 4.29, 22.181], [9.701, 8.554, 18.179], [2.709, 10.981, 20.661], [9.734, 10.041, 16.638], [6.206, 1.852, 22.13], [6.206, 5.731, 20.657], [0.966, 0.929, 16.456], [9.698, 5.998, 18.521], [7.985, 7.44, 18.094], [4.358, 1.999, 18.062], [7.956, 9.868, 20.37], [6.206, 10.981, 20.66], [9.707, 9.539, 22.181], [6.207, 4.293, 22.184], [8.057, 1.982, 18.09], [4.454, 7.142, 20.171], [0.959, 3.552, 16.668], [8.087, 8.668, 16.193], [2.728, 3.239, 18.289], [4.77, 3.586, 16.903], [4.456, 4.616, 20.37], [4.456, 8.393, 21.758], [0.895, 8.74, 16.299], [2.576, 3.824, 14.784], [7.957, 3.145, 21.758], [6.212, 9.949, 16.56], [6.183, 4.991, 16.546], [4.456, 9.866, 20.371], [2.608, 8.486, 18.205], [2.761, 4.628, 16.768], [4.41, 7.39, 18.0], [9.708, 10.981, 20.658], [0.96, 9.867, 20.371], [2.707, 5.73, 20.657], [7.956, 4.617, 20.369], [6.189, 1.012, 18.476], [6.294, 8.543, 18.158], [9.716, 3.2, 18.308], [0.934, 6.039, 16.459], [9.963, 0.228, 14.54], [9.706, 1.849, 22.13], [0.955, 7.142, 20.173], [9.564, 3.832, 14.994], [0.636, 2.505, 14.931], [3.195, 8.809, 13.93], [0.667, 7.279, 14.882], [4.34, 6.038, 16.466], [1.995, 7.236, 12.329], [6.142, 8.803, 13.658], [4.515, 0.809, 14.394], [2.958, 10.083, 14.677], [8.025, 6.175, 16.479], [7.189, 9.034, 12.53], [5.752, 7.462, 14.391], [8.633, 5.086, 13.858], [6.205, 5.973, 18.426], [7.978, 0.685, 16.594], [2.28, 7.598, 13.831], [8.295, 7.342, 15.356]]}, "run_times": ["melt and quench of 2 cells with the learned potential PET-MAD, 64 runs (160 atoms): 2,148 to 7,943 s each on 4 vCPUs (AMD EPYC, Intel Xeon).", "r²SCAN relaxation, 126 runs (160 atoms): 101 to 791 s each on 16 vCPUs (AMD EPYC, Intel Xeon).", "HSE06 single point, 4 runs (160 atoms): 426 to 880 s each on 16 vCPUs (AMD EPYC, Intel Xeon)."]}